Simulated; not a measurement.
{"formula": "In3AlF6", "space_group": "Fmmm", "property": "relaxed structure and formation energy", "method": {"name": "r²SCAN", "program": "dft", "known_error": "On oxides and halides in our tests, it missed measured formation enthalpies by 0.07 eV per atom and volumes by 1% on average. Its competing phases and elements may have used any of our builds. Put on one zero, their energies agreed within 0.13 meV per atom in nine of ten, but about one magnetic run in fifty ended in another state."}, "notes": ["A learned potential took the relaxation's first steps, and DFT finished it. No distortion of lower symmetry was looked for, except any that an order of spins or orbitals brings, so the crystal may be unstable against one.", "The hull is built from a list of measured and predicted phases of these elements, in the same method. Most of those were relaxed by a learned potential and then loosely by DFT, which in a few left the potential's cell as it was.", "A label such as In1 counts that element's sites, in the structure's order.", "The formation energy is relative to tetragonal In, fcc Al and F₂ molecules.", "Our list of phases has no other structure of this formula, so none was compared.", "The gap of a halide in r²SCAN is typically 25 to 35% too narrow, by our tests."], "structure": {"cell": {"a": 7.367, "b": 8.866, "c": 10.456}, "sites": [["In", "4a", 0, 0, 0], ["In", "8f", 0.25, 0.25, 0.25], ["Al", "4b", 0, 0, 0.5], ["F", "8h", 0, 0.2957, 0], ["F", "16n", 0.1747, 0, 0.3771]], "relaxed_in": "r²SCAN", "before_relaxation": {"source": "a calculated one from the Alexandria database", "space_group": "Fmmm", "cell": {"a": 7.554, "b": 8.929, "c": 10.711}, "sites": [["In", "4a", 0, 0, 0], ["In", "8f", 0.25, 0.25, 0.25], ["Al", "4b", 0, 0, 0.5], ["F", "8h", 0, 0.2945, 0], ["F", "16n", 0.1733, 0, 0.3783]]}}, "values": {"formation_energy_eV_per_atom": -2.562, "energy_above_hull_meV_per_atom": 110, "cohesive_energy_eV_per_atom": 4.17, "band_gap_eV": 1.29, "gap_is_direct": false, "least_direct_gap_eV": 1.4, "density_g_per_cm3": 4.72, "volume_Å3_per_atom": 17.07, "magnetic_order": "none", "dimensions_of_bonding": 3, "is_polar": false, "nearest_neighbours_Å": {"Al–F": 1.81, "In–F": 2.62}, "neighbours": {"In1": "6 F (2 at 2.62 and 4 at 2.72 Å)", "In2": "4 F at 2.64 Å [InF₄, with angles of 66, 120 and 156°]", "Al": "6 F (2 at 1.81 and 4 at 1.82 Å) [AlF₆ octahedron]", "F1": "1 Al at 1.81 Å and 1 In at 2.62 Å (Al–F–In 180°)", "F2": "1 Al at 1.82 Å and 3 In (2 at 2.64 and 1 at 2.72 Å)"}, "shortest_distances_of_other_pairs_Å": {"In–In": 3.68, "In–Al": 3.68}, "lowest_mixture_of_other_formulas": [{"formula": "InF2", "space_group": "C2/c", "share_of_atoms": 0.45, "formation_energy_eV_per_atom": -2.498, "structure_is_from": "Alexandria"}, {"formula": "AlF3", "space_group": "R-3c", "share_of_atoms": 0.4, "formation_energy_eV_per_atom": -3.87, "structure_is_from": "the Materials Project"}, {"formula": "In", "share_of_atoms": 0.15}], "energy_above_that_mixture_meV_per_atom": 110}, "notes_on_the_results": {"notes": ["Through its 6 F, In1 shares edges with 2 Al, and corners with 8 In (In–F–In 93°) and 2 Al. Through its 4 F, In2 shares edges with 2 In, and corners with 4 In (In–F–In 93°) and 4 Al. Through its 6 F, Al shares edges with 2 In, and corners with 10 In.", "No moments survive from a start with parallel spins.", "The band gap is indirect, from Γ to a point near k = (0, 0.29, 1). The least direct gap lies at the zone-boundary point k = (0, 0, 1). Here k is in the reciprocal axes of the conventional cell."]}, "run_times": {"relaxation_and_ground_state": ["The learned potential PET-MAD, first guess at the structure, which DFT may not use (10 atoms): 16 s on 4 vCPUs (AMD EPYC).", "r²SCAN single point (10 atoms, 4×4×4 k-mesh, spin-polarised): 10 s on 4 vCPUs (AMD EPYC).", "r²SCAN relaxation (10 atoms, 4×4×4 k-mesh, 6 steps): 14 s on 4 vCPUs (AMD EPYC).", "r²SCAN relaxation (10 atoms, 245 k-points, 4 steps): 7 s on 16 vCPUs (AMD EPYC).", "r²SCAN single point with band energies, 3 runs (10 atoms, 4×4×4 k-mesh): from 8 s (bands at 22 k-points) to 13 s (bands at 88 k-points) on 4 vCPUs (AMD EPYC), summing to 30 s.", "Together these used 6.5 vCPU-minutes."]}}